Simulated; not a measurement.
{"formula": "NiCo2S4", "space_group": "Fd-3m", "property": "orbital make-up of the electronic states", "method": {"name": "r²SCAN, with Löwdin's projections of the states", "program": "our DFT code", "known_error": "In our tests on 61 crystals, our DFT code and VASP agreed within 0.05 eV on a centre and 1 point on a share nine times in ten, but another choice of orbitals often changes a share by 10 to 60% of itself, and typically moves a centre by 0.1 eV, or by 0.3 for an early metal's d and 0.7 for a metal's p."}, "notes": ["Our DFT code projects the states on free atoms' orbitals, made orthogonal by Löwdin's method, and our own script averages over energy, so counts and shares are approximate.", "A shell's centre is the mean energy of the middle 80% of its filled states, over all its element's atoms, and its marks are the means around their 10% and 90% points. Its count includes its share of the bonds, so a formally empty shell has one too.", "Energies are from the Fermi level, and states are counted down to −12 eV, or −17 for S 3p. A shell may have gaps between its marks, so its centre is a mean and needn't be a level. Weight in a distant band can pull a mark far out, and the centre too.", "Densities of states are of both spins, and are converged to about 5%, except beside narrow peaks and in dips. Those at the Fermi level are averaged over about 0.1 eV, so beside a steep edge they take in its tail.", "The rest of the states lies in shells that aren't named, such as most elements' outer s, or in no orbital, as between the atoms. Most metals' empty p shells aren't projected on, so their neighbours' counts and shares take in part of that weight."], "structure": {"origin_choice": 2, "cell": {"a": 9.299}, "sites": [["Ni", "8a", 0.125, 0.125, 0.125], ["Co", "16d", 0.5, 0.5, 0.5], ["S", "32e", 0.259, 0.259, 0.259]], "relaxed_in": "r²SCAN", "starting_structure": "a calculated one from the Materials Project"}, "values": {"filled_shells": {"Ni 3d": {"electrons_per_atom": 8.7, "centre_eV": -1.98, "lower_mark_eV": -4.5, "upper_mark_eV": -0.6}, "Co 3d": {"electrons_per_atom": 7.7, "centre_eV": -2.0, "lower_mark_eV": -4.6, "upper_mark_eV": -0.7}, "S 3p": {"electrons_per_atom": 4.5, "centre_eV": -4.4, "lower_mark_eV": -6.6, "upper_mark_eV": -1.4}}, "states_at_the_fermi_level_per_eV_per_atom": 0.42, "mean_states_per_eV_per_atom_in_ranges_from_the_fermi_level": {"−1.5 to 0 eV": 1.2, "−0.3 to 0 eV": 0.58, "0 to 0.3 eV": 0.5, "0 to 1.5 eV": 0.34}, "shares_at_the_fermi_level_percent": {"S 3p": 39, "Co 3d": 30, "Ni 3d": 26, "the rest": 5}, "states_at_the_fermi_level_per_eV_per_atom_of_its_element": {"Ni 3d": 0.77, "Co 3d": 0.44, "S 3p": 0.29}}, "ground_state": {"method": "r²SCAN", "program": "our DFT code", "energy_above_hull_meV_per_atom": 0, "magnetic_order": "none"}, "notes_on_the_results": {"notes": ["Within 1.5 eV of the Fermi level the density of states, per eV and atom and averaged over about 0.1 eV, is highest (2.57) at −1.25 eV. It stays above half of that from −1.98 to −0.98 eV. Unaveraged, it is under 0.002, as in a gap or a very light band, from about +0.87 to +1.07 eV."]}, "run_times": {"this_property": ["Our DFT code, r²SCAN single point with density of states (14 atoms, 7×7×7 k-mesh, 12×12×12 k-mesh for the density of states): 10 s on 16 vCPUs (AMD EPYC)."]}}